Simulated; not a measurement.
{"formula": "FeRh5Pt2", "space_group": "I4/mmm", "property": "magnetic ground state among collinear orders", "method": {"name": "r²SCAN", "program": "dft", "known_error": "On metals of V to Ni other than oxides and halides in our tests, it told rightly whether a magnet has a net moment or is an antiferromagnet in 82 of 96, made strong magnets' net moments 14% too large on average, and gave moments to 13 of 22 that have no magnetic order. Its competing phases and elements may have used any of our builds. Put on one zero, their energies agreed within 0.13 meV per atom in nine of ten, but about one magnetic run in fifty ended in another state."}, "notes": ["The moments are spins alone, and a site's is that within a sphere whose radius is about 0.4 of its atom's shortest bond.", "A label such as Rh1 counts that element's sites, in the structure's order.", "The values with spin–orbit coupling rest on a further run, with no atom moved and the spins started along c. All the others leave it out.", "r²SCAN puts the magnetic metals Cr, Fe and Co too low in energy beside many of their compounds, so one that has been made can seem unstable, most of all where that element is among its competing phases.", "Plain r²SCAN's moments in the antiferromagnetic metals that we tested were about right where the measured ones are large, but 1 to 2 μB too high where those are about 2 μB or less. Plain r²SCAN also gives moments, small or large, to many metals that have no magnetic order."], "caution": "Some of these results are doubtful; see the notes after them.", "values": {"magnetic_order": "antiferromagnetic", "kind_of_order_is_decided_in_this_method": true, "net_moment_μB_per_formula_unit": 0.0, "site_moments_μB": {"Fe": [3.39, -3.39], "Rh1": [0.28, -0.28], "Rh2": [0.28, -0.28], "Pt": [0.05, -0.05]}, "with_spin_orbit": {"sizes_of_spin_moments_μB": {"Fe": 3.39, "Rh": 0.29}}, "without_it_on_the_same_k_points": {"sizes_of_spin_moments_μB": {"Fe": 3.39, "Rh": 0.31}}, "list_of_orders": [{"order": "the ground state's order (spins opposed in none of the Fe–Fe pairs at 3.82 Å and all at 8.14 Å)", "energy_meV_per_magnetic_atom": -25}, {"order": "parallel spins", "energy_meV_per_magnetic_atom": 0}, {"order": "spins opposed in half of the Fe–Fe pairs at 3.82 Å and half at 8.14 Å", "energy_meV_per_magnetic_atom": 8.0}, {"order": "spins opposed in all of the Fe–Fe pairs at 3.82 Å and half at 8.14 Å", "energy_meV_per_magnetic_atom": 95}]}, "structure": {"cell": {"a": 3.82, "c": 15.352}, "sites": [["Fe", "2a", 0, 0, 0], ["Rh", "2b", 0, 0, 0.5], ["Rh", "8g", 0, 0.5, 0.1201], ["Pt", "4e", 0, 0, 0.2517]], "relaxed_in": "r²SCAN", "starting_structure": "a calculated one from the Alexandria database"}, "ground_state": {"method": "r²SCAN", "program": "dft", "energy_above_hull_meV_per_atom": 53}, "notes_on_the_results": {"notes": ["By their coarse meshes of k-points, the list's energies can be several meV off.", "Spins are parallel out to 7.64 Å, and opposed in all of the Fe–Fe pairs at 8.14 Å and in none at 8.54 Å. The spins form alternating (001) layers, 7.7 Å apart.", "This is the lowest state found from five collinear starts. The list's distances and energies, per Fe, are from rougher runs with fewer k-points, on the structure relaxed from parallel spins. With the full k-points, and relaxed only where that promised a gain, this state lies 19.1 meV per Fe below parallel spins. Relaxing this order promised next to no gain, so its structure is the one to which the parallel start relaxed. The list leaves out the state without moments, which lies at +1443."]}}